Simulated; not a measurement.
{"formula": "PbF2", "space_group": "Fm-3m", "property": "the electronic and static permittivities, Born charges and optical vibrations at Γ", "method": {"name": "the dielectric response, starting from the crystal as relaxed in HSEsol", "program": "our DFT code", "run_in": "HSEsol", "as_run": ["Our DFT code calculated the response to a field and the vibrations at Γ by perturbation theory in HSEsol, for the relaxed crystal."], "by_quantity": ["birefringence: HSEsol, of the electrons alone, at long wavelengths; in size", "refractive index: HSEsol, of the electrons alone, at long wavelengths"], "in_general": "Perturbation theory gives the electronic permittivity and, except in most magnets, the Born charges. Where it can't take the ground state's functional, another stands in. Harmonic vibrations give the ions' part. Against measurements, r²SCAN's electronic permittivity was typically 5% off (HSE06's 2%), at worst 31% high or 66% low, and the top frequency 3%. Across 120 crystals, r²SCAN's static permittivity was typically 4% off below 20, and 21% above. Our DFT code gives the electrons' response and force constants. A repeat uses VASP. Our own scripts take slopes where runs give only forces or Berry phases, impose symmetry and sum rules, find the modes, and apply Gonze and Lee's formulas."}, "notes": ["Our DFT code calculated the response to a field and the vibrations at Γ by perturbation theory in HSEsol, for the relaxed crystal."], "structure": {"cell": {"a": 5.877}, "sites": [["Pb", "4a", 0, 0, 0], ["F", "8c", 0.25, 0.25, 0.25]], "relaxed_in": "HSEsol", "starting_structure": "a measured one from the Crystallography Open Database"}, "values": {"electronic_permittivity": 3.1, "static_permittivity": 33.5, "refractive_index": 1.761, "birefringence": 0, "lowest_optical_vibration_at_Γ_in_cm⁻¹": 102, "highest_vibration_at_Γ_without_the_longitudinal_shift_in_cm⁻¹": 251, "highest_vibration_at_Γ_with_the_longitudinal_shift_in_cm⁻¹": 334}, "notes_on_the_results": {"notes": ["Electronic permittivity ε∞, with the ions held: 3.10. Well below the gap and above the vibrations, the mean gives a refractive index of 1.761.", "Born charges in e, as means over directions: Pb +3.22, F −1.61.", "Static permittivity, with the ions free and the cell held: 33.5. The ions' part comes from the vibration at 102 cm⁻¹, whose kinetic energy is 85% F and 15% Pb.", "Optical vibrations at Γ, without the longitudinal shift, in cm⁻¹: 102* (×3), 251 (×3). Those marked * are infrared-active. The lowest one's kinetic energy is 85% F and 15% Pb, and the highest one's 100% F. With the field that a long polar wave brings, the highest frequency in any direction is 334 cm⁻¹, and that vibration's kinetic energy is 85% F and 15% Pb."]}, "run_times": {"this_calculation": ["Our DFT code, HSEsol DFPT Γ-point phonons with their ground state (3 atoms, 6×6×6 k-mesh): 23 s on 16 vCPUs (Intel Xeon).", "Our DFT code, HSEsol single point (3 atoms, 4×4×4 k-mesh): 6 s on 16 vCPUs (Intel Xeon).", "Our DFT code, HSEsol DFPT permittivity and Born charges with their ground state (3 atoms, 4×4×4 k-mesh, 4×4×4 k-mesh for the field's response in a reduced basis, 3×3×3 k-mesh for the exact exchange in that response): 23 s on 16 vCPUs (Intel Xeon).", "Together these used 14 vCPU-minutes."]}}